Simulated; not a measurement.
{"formula": "PbMnF4", "space_group": "C2/c", "property": "band gap", "method": {"name": "HSE06, without phonons or spin–orbit coupling, but for the values that name the coupling", "program": "dft", "known_error": "In our tests on 44 magnetic insulators of 3d metals, HSE06 missed the measured gap, mostly an edge of absorption, by 0.7 eV on average, and was usually too wide."}, "notes": ["Whether the gap is direct is judged in the zone of the magnetic cell, which is twice as large as the crystal's primitive cell and folds its bands.", "Excitations within a partly filled d shell can absorb light far below this gap.", "That is with the moments along c, and is only an estimate, since a magnet's band edges may be other states in the two methods.", "The remaining notes are on the crystal's structure and ground state.", "r²SCAN+U can choose the wrong magnetic order, or give one to a crystal that really has none."], "values": {"band_gap_eV": 4.3, "gap_type": "indirect", "least_direct_gap_eV": 4.44, "band_gap_with_spin_orbit_eV": 4.04, "sizes_of_the_largest_moments_within_atomic_spheres_μB": {"Mn": 4.25}}, "structure": {"cell": {"a": 12.533, "b": 5.302, "c": 5.629, "beta": 110.56}, "sites": [["Pb", "4e", 0, 0.2336, 0.25], ["Mn", "4c", 0.25, 0.25, 0], ["F", "8f", 0.0962, 0.418, 0.9784], ["F", "8f", 0.1746, 0.0543, 0.6499]], "relaxed_in": "r²SCAN+U (U = 1.7 eV on Mn)", "starting_structure": "a calculated one from the Alexandria database"}, "ground_state": {"method": "r²SCAN+U", "program": "dft", "energy_above_hull_meV_per_atom": 7, "band_gap_eV": 3.3, "band_gap_with_spin_orbit_eV": 3.04, "magnetic_order": "antiferromagnetic"}, "notes_on_the_results": {"notes": ["The gap with spin–orbit coupling is HSE06's, less the 0.26 eV that the coupling takes from the gap in r²SCAN+U on this structure."]}, "run_times": {"this_property": ["HSE06 single point with band energies (24 atoms, 18 k-points, bands at 7 k-points, spin-polarised): 68 s on 16 vCPUs (Intel Xeon)."]}}